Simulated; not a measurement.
{"formula": "CaNiMnO(PO4)2", "space_group": "Pnma", "property": "refractive index and optical absorption", "method": {"name": "r²SCAN+U by independent particles, moved to HSE06's gap, without excitons, local fields, phonons or spin–orbit coupling", "program": "dft", "known_error": "We have no test on magnets, and in our tests on 54 other crystals with direct gaps over 1.2 eV, it missed the refractive index measured below the gap by 3% on average."}, "notes": ["The onsets share the error of HSE06's gap. In our tests on 44 magnetic insulators of 3d metals, HSE06 missed the measured gap, mostly an edge of absorption, by 0.7 eV on average, and was usually too wide.", "The remaining notes are on the crystal's structure and ground state.", "In our tests on oxides, the gap in r²SCAN with a U missed measured ones by 0.5 eV on average, and was about as often too wide as too narrow.", "r²SCAN+U can choose the wrong magnetic order, or give one to a crystal that really has none."], "caution": "Some of these results are doubtful; see the notes after them.", "values": {"refractive_index_at_long_wavelengths": 1.88, "electronic_permittivity": 3.53, "refractive_index_at_589_nm": 1.95, "refractive_index_at_589_nm_by_polarisation": {"along a": 1.96, "along b": 1.94, "along c": 1.95}, "birefringence_at_long_wavelengths": 0.029, "birefringence_at_589_nm": 0.017, "abbe_number": null, "onset_of_direct_absorption_at_1_per_μm_eV": 2.91, "onset_above_band_gap_eV": 0.77, "onset_of_direct_absorption_at_10_per_μm_eV": 4.21, "direct_absorption_at_589_nm_per_μm": 0, "efficiency_of_an_ideal_solar_cell_0.5_μm_thick_by_direct_absorption_percent": 6.7}, "structure": {"cell": {"a": 14.046, "b": 6.343, "c": 7.271}, "sites": [["Ca", "4c", 0.2162, 0.25, 0.1119], ["Ni", "4a", 0, 0, 0], ["Mn", "4c", 0.1182, 0.25, 0.6549], ["P", "4c", 0.3043, 0.25, 0.5977], ["P", "4c", 0.439, 0.25, 0.139], ["O", "4c", 0.0029, 0.25, 0.5285], ["O", "4c", 0.061, 0.25, 0.8654], ["O", "4c", 0.2244, 0.25, 0.4492], ["O", "4c", 0.2399, 0.25, 0.7753], ["O", "4c", 0.4959, 0.25, 0.3173], ["O", "8d", 0.1305, 0.5588, 0.6335], ["O", "8d", 0.1348, 0.5535, 0.0939]], "relaxed_in": "r²SCAN+U (U = 2.4 eV on Ni and 1.7 eV on Mn)", "starting_structure": "a calculated one from the Materials Project"}, "ground_state": {"method": "r²SCAN+U", "program": "dft", "energy_above_hull_meV_per_atom": 22, "magnetic_order": "ferrimagnetic", "kind_of_order_is_decided_in_this_method": false}, "notes_on_the_results": {"notes": ["Every transition is moved up by 1.16 eV, which makes the least direct gap 2.14 eV, as in HSE06. That is also its band gap.", "The transition across r²SCAN+U's least direct gap, at Γ, is weak: its Kane energy 2|p|²/m is 0.02 eV, as a mean over polarisations (0.01 along a, 0.00 along b and 0.04 along c). That is summed over the 2 transitions within about 0.03 eV of the lowest. The first transition at that point whose mean Kane energy is 1 eV or more lies 1.90 eV higher.", "Direct absorption that is under 1 per μm, but can still matter in a thick piece, begins at the least direct gap of 2.14 eV.", "Some polarisation reaches 1 per μm at 2.88 eV, and at 3.55 eV all of them do, a spread of 0.67 eV. By axis, it is first reached at 3.23 eV along a, 2.88 eV along b and 3.55 eV along c. In between, the strongest absorption falls back to 1.6 per μm, at 3.05 eV.", "Up to 9 eV, the mean ε₂, smoothed by 0.1 eV, has peaks of 3.4 at 4.8 eV and 2.3 at 7.2 eV.", "The mean index rises by 0.0467 from 656 to 486 nm, for an Abbe number of 20.3, which doesn't count, since the crystal absorbs at or near those wavelengths.", "Sunlight (AM1.5G) offers 11.8 mA/cm² above the band gap of 2.14 eV, of which a film 500 nm thick on a mirror, with no reflection at its front, absorbs 4.0. With only the radiative loss of a perfect absorber with that gap, a film's efficiency would be 6.7%. That is as uncertain as the absorption near the edge.", "The shift exceeds the gap that it corrects, so the strength of the absorption near the edge is uncertain. Where that absorption is strong, the index is uncertain too, even at long wavelengths. In a magnet one shift for all transitions is crude, and those within an ion's own shell, which colour many such crystals, are missing.", "The remaining notes are on the crystal's structure and ground state.", "The magnetic order is undecided, since the lowest states are too close to rank with confidence.", "The gap depends on the order: in r²SCAN+U and on the same k-points, another state, with opposed spins and no net moment, has a gap that is 0.18 eV wider."]}, "run_times": {"this_property": ["HSE06 single point with band energies (56 atoms, 18 k-points, bands at 6 k-points, spin-polarised): 3.6 min on 32 vCPUs (Intel Xeon).", "r²SCAN+U single point with independent-particle optics (56 atoms, 64 k-points, 424 bands, k·p interpolation between the k-points, spin-polarised): 3.2 min on 16 vCPUs (AMD EPYC).", "r²SCAN+U single point with independent-particle optics (56 atoms, 64 k-points, 1 k-point for the optics, 129 empty bands, spin-polarised): 4.8 min on 16 vCPUs (Intel Xeon).", "Together these used 4.1 vCPU-hours."]}}